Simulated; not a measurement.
{"formula": "BaFeSi4O10", "space_group": "P4/ncc", "property": "Bader charges", "method": {"name": "r²SCAN+U (U = 2.5 eV on Fe), with Bader's analysis of the density", "program": "our DFT code", "known_error": "In our tests on over 100 crystals, our DFT code's and VASP's mean charges of an element differed by 0.01 e in the median, and by about 0.3 e at most, in perchlorates, where our DFT code's match a calculation with all the electrons."}, "notes": ["Sites are numbered by element in the order of the structure's list, and are given only where an element's atoms differ by 0.05 e or more.", "A Bader charge is not an oxidation state: in a salt it's usually smaller, and in an alloy it also counts how the atoms share the space.", "Our own script averages the atoms' charges, and gives any maximum of the density on a bond between two like atoms of a non-metal or metalloid to those atoms.", "The remaining notes are on the crystal's structure and ground state.", "In our tests on oxides, the gap in r²SCAN with a U missed measured ones by 0.5 eV on average, and was about as often too wide as too narrow.", "r²SCAN+U can choose the wrong magnetic order, or give one to a crystal that really has none."], "caution": "The crystal's structure or ground state is in some doubt; see the notes after the results.", "values": {"mean_charges_e": {"Ba": 1.69, "Fe": 1.47, "Si": 3.35, "O": -1.66}, "charges_of_unlike_sites_e": {"O1": -1.71, "O2": -1.7, "O3": -1.59}, "mean_basin_volumes_Å3": {"Ba": 24.6, "Fe": 16.0, "Si": 2.7, "O": 17.7}}, "structure": {"origin_choice": 2, "cell": {"a": 7.553, "c": 16.181}, "sites": [["Ba", "4b", 0.75, 0.25, 0], ["Fe", "4c", 0.25, 0.25, 0.0926], ["Si", "16g", 0.0174, 0.0666, 0.3456], ["O", "8f", 0.529, 0.471, 0.25], ["O", "16g", 0.0035, 0.2204, 0.863], ["O", "16g", 0.0236, 0.1134, 0.0902]], "relaxed_in": "r²SCAN+U (U = 2.5 eV on Fe)", "starting_structure": "a measured one from the Crystallography Open Database"}, "ground_state": {"method": "r²SCAN+U", "program": "our DFT code", "energy_above_hull_meV_per_atom": 0, "magnetic_order": "ferromagnetic", "kind_of_order_is_decided_in_this_method": false}, "notes_on_the_results": {"notes": ["The remaining notes are on the crystal's structure and ground state.", "The magnetic order is undecided, since the lowest states are too close to rank with confidence.", "The gap depends on the order: in r²SCAN+U and on the same k-points, another state, with opposed spins and no net moment, has a gap that is 0.17 eV wider."]}, "run_times": {"this_property": ["Our DFT code, r²SCAN+U single point with Bader charges (64 atoms, 75 k-points, spin-polarised): 2.4 min on 16 vCPUs (AMD EPYC)."]}}